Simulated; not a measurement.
{"material": "amorphous SiO₂/largely crystalline HfO₂ with an oxide layer of 50% Mg and 50% Rb", "family": "dipole layers between amorphous silica and largely crystalline hafnia", "design": {"dopant": "Rb", "codopant": "Mg", "share": 50}, "added_cations_1e14_per_cm2": {"Mg": 3.63, "Rb": 3.63}, "method": "Learned potentials made this structure. NEP89 quenched the two films, and PET-MAD relaxed them, and then, with every mass set to 25 u, melted the middle of the stack at 5000 K, held it at 3200 K for 4.5 ps, cooled it to 1400 K in 9 ps and then to 100 K, and relaxed it. r²SCAN at 500 eV (PAW, Γ point, dipole correction) then relaxed it for up to 12 steps, towards 0.12 eV/Å. Atoms tagged 0 stayed where the potentials put them, and those tagged 2 moved as one body. The undoped stacks' and crystalline oxides' values were calculated beforehand in the DFT code, with the same PAW files. A threshold shift is the vacuum step of a blank, which is the same stack with a layer of HfO₂, less this stack's.", "check_against_measurements": "This method missed its check: for six elements, differences between mean shifts were 0.32 V off, where 0.25 was allowed and predicting no change gives 0.44. That supports a large change's direction, and not its size. The other quantities are unchecked. No measured shift was compared for Rb.", "limits": "There is no silicon channel, gate metal or fixed charge, and the layer was put at the interface by hand. The potentials have no explicit long-range electrostatics. PET-MAD's energies favour large dipoles more than r²SCAN's do, so it probably exaggerates differences between layers. The slab's free faces can set its gap. The melt's height is fixed by an assumed volume for each oxide, which the added thickness mostly repeats.", "note": "This is one small glass. Its step scatters from glass to glass by 0.6 to 1.2 V, depending on the layer, so only the mean of many is a prediction. A state's shares are as the DFT code divides it among the atoms, and another division would give other shares.", "zero_of_the_shifts": "The blank only adds HfO₂ to HfO₂, which should shift nothing, yet its vacuum step lies 0.26 ± 0.05 V from that of the stack with no layer, for an unknown cause. So the zero of these shifts is unsure by about that much, and those from the blank were mostly more negative than the measured ones.", "threshold_shift_of_all_cells_V": {"mean": -1.329, "standard_error": 0.092, "cells": 126, "mean_from_the_stack_with_no_layer": -1.071}, "r2SCAN": {"vacuum_step_hafnia_less_silica_eV": -0.194, "slab_gap_eV": 3.992, "highest_filled_state_shares": {"O": 0.91, "Si": 0.0, "Hf": 0.08, "Mg": 0.0, "Rb": 0.01}, "lowest_empty_state_shares": {"O": 0.65, "Si": 0.3, "Hf": 0.02, "Mg": 0.01, "Rb": 0.02}, "threshold_shift_V": -0.774, "largest_force_left_eV_per_angstrom": 0.075, "dopants": {"Mg": {"effective_coordination_number": 4.13, "oxygen_bond_angstrom": 1.988, "share_of_its_oxygens_on_Si": 0.2, "share_of_its_oxygens_on_Hf": 0.87}, "Rb": {"effective_coordination_number": 6.72, "oxygen_bond_angstrom": 3.022, "share_of_its_oxygens_on_Si": 0.57, "share_of_its_oxygens_on_Hf": 0.52}}, "Si_O_Si_bridges": 45, "oxygens_on_one_Si": 6, "O_O_bonds": 0}, "structure_from_the_learned_potentials": {"cell_angstrom": [10.5, 10.5, 29.0], "elements": "O O O Si O O Si O O Si Si Si O O Si Si O Si O Si O Si Si Si O O Si O Si O O O Si Si O O Si O O Si O O Si O O O O O O O O O O Si O Si Si O O Si O O O O O O O O Si O O O O Hf Hf O O O O O O O O Hf Hf O O Hf O O O Hf O O O O Hf Hf O O O O Hf O Hf O O O Hf O Hf Hf O O O O O Hf Hf Hf O O O Hf Hf O O Hf O Hf O O O Hf O Hf O O O O Hf O Hf O O Mg O O Mg Mg Rb O Mg Rb Rb O Rb O", "tags": "01101111001111000100001000001101110101111011110100001100111001111000101021211221222121121211111111222211122221221211122112212211122222112112221111111111111111", "positions_angstrom": [[9.99, 1.163, 5.481], [7.216, 1.298, 10.968], [1.976, 0.51, 14.087], [6.334, 0.602, 7.271], [10.307, 8.206, 9.433], [8.207, 6.149, 12.574], [8.618, 4.721, 11.898], [0.812, 10.101, 10.876], [8.33, 4.993, 7.973], [7.31, 4.896, 9.237], [1.195, 2.797, 8.897], [4.536, 8.773, 9.994], [8.57, 9.733, 10.517], [10.195, 4.658, 12.293], [10.016, 8.405, 7.861], [2.273, 7.023, 7.091], [2.165, 5.665, 6.193], [8.76, 7.593, 13.197], [5.89, 4.426, 8.557], [10.462, 2.546, 6.27], [2.137, 4.033, 8.262], [7.879, 7.685, 6.047], [5.194, 4.634, 11.256], [8.198, 4.75, 6.356], [9.816, 9.944, 7.36], [5.176, 10.099, 6.719], [4.969, 8.501, 6.941], [7.59, 0.715, 6.252], [6.802, 2.214, 12.265], [6.389, 5.542, 10.563], [8.616, 7.689, 7.485], [5.606, 3.082, 11.477], [1.095, 4.504, 11.522], [10.017, 9.096, 10.756], [2.608, 6.528, 8.616], [8.5, 4.454, 10.286], [9.007, 10.452, 6.035], [2.136, 4.066, 12.669], [3.875, 4.865, 10.324], [7.125, 10.377, 10.244], [2.737, 1.256, 11.68], [3.49, 7.952, 6.496], [3.202, 1.053, 13.242], [9.881, 8.216, 12.11], [0.8, 3.437, 10.33], [6.673, 1.306, 13.558], [8.546, 9.016, 5.284], [3.228, 4.902, 14.95], [6.987, 0.029, 8.636], [0.841, 7.789, 7.14], [8.214, 6.169, 5.514], [1.482, 3.083, 5.909], [3.855, 7.483, 10.759], [3.51, 4.113, 13.543], [6.249, 7.796, 6.203], [5.566, 3.624, 7.158], [3.006, 6.216, 10.128], [7.497, 8.591, 13.4], [1.974, 1.414, 9.206], [2.477, 4.132, 6.677], [10.492, 2.224, 7.852], [7.877, 3.462, 12.623], [5.857, 9.419, 10.71], [3.325, 9.846, 9.922], [4.656, 5.0, 12.777], [5.664, 2.043, 7.471], [4.088, 3.887, 6.53], [4.992, 8.235, 8.529], [2.194, 0.395, 10.442], [6.736, 4.058, 6.11], [1.63, 5.957, 10.974], [9.41, 3.754, 5.926], [3.56, 0.417, 21.702], [8.641, 0.297, 19.523], [2.148, 5.673, 22.187], [2.583, 4.005, 17.972], [2.422, 9.05, 19.925], [8.768, 2.175, 23.667], [8.77, 9.171, 23.668], [2.428, 5.69, 20.056], [1.032, 0.424, 21.902], [6.284, 3.925, 21.902], [0.71, 9.174, 23.714], [6.573, 5.851, 18.156], [10.064, 0.423, 23.294], [10.048, 5.738, 19.831], [0.68, 5.555, 16.459], [2.148, 9.173, 22.188], [4.583, 7.773, 14.712], [8.769, 5.675, 23.669], [4.31, 10.378, 13.256], [8.776, 4.043, 19.578], [7.981, 2.198, 20.052], [2.561, 0.424, 17.967], [7.553, 5.726, 20.068], [10.465, 0.75, 18.548], [3.882, 7.475, 19.372], [5.768, 9.371, 14.158], [8.812, 7.418, 21.71], [3.518, 9.171, 23.66], [8.812, 0.419, 21.711], [0.71, 2.174, 23.715], [0.986, 9.399, 18.466], [4.897, 9.362, 19.258], [1.061, 5.637, 18.467], [6.284, 0.426, 21.902], [3.559, 3.921, 21.704], [1.031, 3.923, 21.899], [4.812, 7.423, 23.289], [0.012, 3.683, 18.597], [7.4, 9.175, 22.195], [2.146, 2.175, 22.187], [7.568, 9.094, 20.112], [5.958, 2.174, 23.716], [4.928, 5.553, 19.403], [7.739, 4.239, 17.905], [10.05, 9.229, 19.859], [4.811, 0.423, 23.288], [10.064, 3.923, 23.293], [1.286, 2.212, 18.263], [2.343, 2.203, 20.07], [1.033, 7.423, 21.901], [6.285, 7.425, 21.904], [3.775, 3.901, 19.62], [4.812, 3.923, 23.288], [5.958, 5.673, 23.716], [9.565, 7.384, 14.561], [4.215, 6.521, 16.144], [5.216, 7.462, 17.705], [7.398, 2.175, 22.194], [3.517, 2.172, 23.658], [3.519, 5.675, 23.659], [0.712, 5.672, 23.714], [10.064, 7.423, 23.293], [1.276, 2.254, 16.288], [8.995, 7.505, 19.604], [3.561, 7.419, 21.703], [4.785, 2.2, 19.219], [7.741, 0.13, 17.866], [8.809, 3.922, 21.711], [7.399, 5.674, 22.196], [5.958, 9.176, 23.715], [3.832, 0.468, 19.585], [0.146, 7.506, 18.195], [7.844, 7.391, 17.926], [6.476, 9.12, 17.804], [6.06, 9.828, 15.941], [2.769, 6.965, 17.743], [0.087, 7.45, 16.18], [1.824, 4.072, 16.007], [6.072, 2.115, 16.575], [5.673, 5.264, 16.412], [1.825, 0.405, 15.936], [8.923, 0.088, 15.253], [8.627, 4.709, 15.287], [3.794, 2.523, 13.804], [2.085, 8.203, 13.223], [0.86, 9.287, 16.435]]}, "structure_after_r2SCAN": {"cell_angstrom": [10.5, 10.5, 29.0], "elements": "O O O Si O O Si O O Si Si Si O O Si Si O Si O Si O Si Si Si O O Si O Si O O O Si Si O O Si O O Si O O Si O O O O O O O O O O Si O Si Si O O Si O O O O O O O O Si O O O O Hf Hf O O O O O O O O Hf Hf O O Hf O O O Hf O O O O Hf Hf O O O O Hf O Hf O O O Hf O Hf Hf O O O O O Hf Hf Hf O O O Hf Hf O O Hf O Hf O O O Hf O Hf O O O O Hf O Hf O O Mg O O Mg Mg Rb O Mg Rb Rb O Rb O", "tags": "01101111001111000100001000001101110101111011110100001100111001111000101021211221222121121211111111222211122221221211122112212211122222112112221111111111111111", "positions_angstrom": [[9.99, 1.163, 5.481], [7.225, 1.315, 10.93], [1.986, 0.575, 13.967], [6.334, 0.602, 7.271], [10.317, 8.213, 9.425], [8.223, 6.162, 12.51], [8.635, 4.719, 11.882], [0.842, 10.121, 10.845], [8.33, 4.993, 7.973], [7.31, 4.896, 9.237], [1.202, 2.792, 8.885], [4.55, 8.775, 9.995], [8.602, 9.768, 10.489], [10.207, 4.636, 12.287], [10.016, 8.405, 7.861], [2.273, 7.023, 7.091], [2.165, 5.665, 6.193], [8.754, 7.612, 13.132], [5.89, 4.426, 8.557], [10.462, 2.546, 6.27], [2.137, 4.033, 8.262], [7.879, 7.685, 6.047], [5.215, 4.667, 11.212], [8.198, 4.75, 6.356], [9.816, 9.944, 7.36], [5.176, 10.099, 6.719], [4.969, 8.501, 6.941], [7.59, 0.715, 6.252], [6.805, 2.237, 12.218], [6.401, 5.589, 10.527], [8.616, 7.689, 7.485], [5.642, 3.119, 11.4], [1.1, 4.494, 11.502], [10.041, 9.121, 10.735], [2.608, 6.528, 8.616], [8.499, 4.45, 10.277], [9.007, 10.452, 6.035], [2.163, 4.06, 12.624], [3.89, 4.882, 10.291], [7.142, 10.382, 10.238], [2.765, 1.335, 11.588], [3.49, 7.952, 6.496], [3.231, 1.102, 13.144], [9.899, 8.229, 12.07], [0.801, 3.418, 10.319], [6.648, 1.314, 13.494], [8.546, 9.016, 5.284], [3.237, 4.956, 14.865], [6.987, 0.029, 8.636], [0.841, 7.789, 7.14], [8.214, 6.169, 5.514], [1.482, 3.083, 5.909], [3.854, 7.493, 10.758], [3.541, 4.141, 13.489], [6.249, 7.796, 6.203], [5.566, 3.624, 7.158], [3.008, 6.224, 10.126], [7.499, 8.617, 13.291], [1.99, 1.406, 9.139], [2.477, 4.132, 6.677], [10.492, 2.224, 7.852], [7.882, 3.468, 12.604], [5.883, 9.41, 10.704], [3.352, 9.858, 9.9], [4.692, 5.025, 12.731], [5.664, 2.043, 7.471], [4.088, 3.887, 6.53], [4.992, 8.235, 8.529], [2.222, 0.415, 10.395], [6.736, 4.058, 6.11], [1.626, 5.948, 10.95], [9.41, 3.754, 5.926], [3.553, 0.499, 21.535], [8.628, 0.39, 19.355], [2.141, 5.756, 22.02], [2.567, 4.073, 17.814], [2.409, 9.133, 19.764], [8.762, 2.257, 23.499], [8.763, 9.253, 23.5], [2.425, 5.769, 19.895], [1.026, 0.506, 21.734], [6.277, 4.008, 21.735], [0.704, 9.257, 23.546], [6.583, 5.933, 17.998], [10.057, 0.506, 23.127], [10.034, 5.81, 19.681], [0.654, 5.622, 16.328], [2.142, 9.256, 22.02], [4.584, 7.835, 14.573], [8.762, 5.758, 23.502], [4.314, 10.41, 13.118], [8.761, 4.12, 19.42], [7.968, 2.281, 19.891], [2.545, 0.507, 17.802], [7.538, 5.812, 19.897], [10.442, 0.837, 18.379], [3.872, 7.546, 19.223], [5.775, 9.421, 14.044], [8.805, 7.5, 21.542], [3.512, 9.254, 23.493], [8.805, 0.501, 21.543], [0.703, 2.257, 23.547], [0.972, 9.486, 18.323], [4.873, 9.445, 19.113], [1.048, 5.702, 18.336], [6.278, 0.508, 21.734], [3.552, 4.003, 21.536], [1.024, 4.006, 21.732], [4.805, 7.506, 23.121], [-0.003, 3.749, 18.457], [7.393, 9.257, 22.027], [2.14, 2.257, 22.019], [7.556, 9.172, 19.927], [5.951, 2.256, 23.548], [4.918, 5.617, 19.229], [7.732, 4.31, 17.743], [10.037, 9.322, 19.701], [4.804, 0.505, 23.12], [10.057, 4.005, 23.126], [1.27, 2.288, 18.105], [2.335, 2.279, 19.901], [1.027, 7.505, 21.733], [6.278, 7.508, 21.736], [3.768, 3.975, 19.46], [4.805, 4.006, 23.12], [5.952, 5.756, 23.548], [9.537, 7.399, 14.498], [4.223, 6.594, 16.021], [5.22, 7.541, 17.567], [7.392, 2.257, 22.026], [3.51, 2.254, 23.49], [3.512, 5.757, 23.491], [0.705, 5.755, 23.546], [10.057, 7.505, 23.126], [1.24, 2.33, 16.129], [8.991, 7.588, 19.447], [3.554, 7.502, 21.535], [4.774, 2.276, 19.05], [7.721, 0.231, 17.702], [8.802, 4.004, 21.543], [7.392, 5.757, 22.028], [5.952, 9.258, 23.548], [3.82, 0.553, 19.426], [0.167, 7.584, 18.08], [7.865, 7.464, 17.749], [6.475, 9.202, 17.692], [6.028, 9.887, 15.819], [2.77, 7.025, 17.587], [0.066, 7.516, 16.086], [1.793, 4.149, 15.875], [6.012, 2.211, 16.395], [5.685, 5.347, 16.248], [1.817, 0.48, 15.812], [8.911, 0.22, 15.177], [8.668, 4.706, 15.207], [3.85, 2.552, 13.736], [2.063, 8.278, 13.212], [0.842, 9.36, 16.287]]}, "run_times": ["melt and quench of 2 cells with the learned potential PET-MAD, 64 runs (158 atoms): 4,064 to 5,571 s each on 4 vCPUs (AMD EPYC).", "r²SCAN relaxation, 126 runs (158 atoms): 115 to 1,168 s each on 16 vCPUs (AMD EPYC, Intel Xeon).", "HSE06 single point, 4 runs (158 atoms): 514 to 966 s each on 16 vCPUs (AMD EPYC, Intel Xeon)."]}